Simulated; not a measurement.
{"formula": "Sr4BiPO", "space_group": "I4mm", "property": "surface energy and band edges", "of": {"face": "(1 0 3)", "terminations": ["Sr, with Sr at 0.25 Å and BiO at 1.55 Å beneath it as cut", "Sr, with P at 1.38 Å beneath it as cut"]}, "method": {"name": "r²SCAN+rVV10 on a slab", "program": "dft"}, "notes": ["The cut parts a slightly buckled plane of atoms, and a face that ends in the whole plane can have very different values.", "The cut breaks 11.0 Sr–Bi (3.36 to 3.55 Å), 5.5 Sr–P (3.23 to 3.49 Å) and 1.8 Sr–O (2.45 Å) bonds per nm², for the two new faces together.", "The slab's two sides differ, so its energy and stress are their means, and any pair of numbers is in the order of the terminations.", "The slab is bare and stoichiometric. A learned potential (PET-OMat) chose its cut.", "The values leave out spin–orbit coupling.", "The remaining notes are on the crystal's structure and ground state.", "Without spin–orbit coupling, the gap in r²SCAN+rVV10 of a compound of Pb, Bi or Po can be far wider than the real one, as it is in PbTe and Bi₂Te₃.", "With spin–orbit coupling a gap in r²SCAN+rVV10 is usually too narrow, so it needn't be nearer the real one than the gap without."], "caution": "Some of these results are doubtful; see the notes after them.", "structure": {"cell": {"a": 4.863, "c": 17.161}, "sites": [["Sr", "2a", 0, 0, 0], ["Sr", "2a", 0, 0, 0.3554], ["Sr", "4b", 0, 0.5, 0.1578], ["Bi", "2a", 0, 0, 0.8043], ["P", "2a", 0, 0, 0.5336], ["O", "2a", 0, 0, 0.142]], "relaxed_in": "r²SCAN+rVV10", "starting_structure": "a calculated one from the Alexandria database", "slab": {"atoms": 42, "thickness_A": 22.2, "surface_cell": {"a": 4.86, "b": 11.52, "gamma": 102.2}}}, "values": {"mean_surface_energy_J_per_m2": null, "ionisation_energy_eV": null, "electron_affinity_eV": null}, "ground_state": {"method": "r²SCAN+rVV10", "program": "dft", "energy_above_hull_meV_per_atom": 3, "magnetic_order": "none"}, "notes_on_the_results": {"notes": ["Those differ slightly, which adds to the error of any difference between the runs, and can by itself fail a check.", "As cut, the slab has an electric field inside, from a polar cut or from charge that passes between its sides, and it wasn't relaxed. Another termination of this face needn't have one. Such a field tilts a slab's levels, and makes its energy depend on its thickness. So its figures are unreliable, and none is given as a value."], "on_the_method": {"known_error": "None applies, since it gives no value."}}, "run_times": {"this_property": ["The learned potential PET-OMat, first guess at the structure, which DFT may not use (7 atoms): 6 s on 4 vCPUs (AMD EPYC).", "The learned potential PET-OMat, screening and relaxations of candidate slabs, 5 runs (at most 128 atoms): from 30 s (1 face) to 2.2 min (13 faces) on 16 vCPUs, summing to 4.8 min.", "r²SCAN+rVV10 single point (21 atoms, 25 k-points, cell with vacuum): 89 s on 4 vCPUs (AMD EPYC).", "r²SCAN+rVV10 single point (21 atoms, 144 k-points, cell with vacuum): 89 s on 16 vCPUs (AMD EPYC).", "r²SCAN+rVV10 single point, 6 runs: from 9 s (7 atoms, 63 k-points) to 30 s (28 atoms, 4 k-points, cell with vacuum) on 4 vCPUs (AMD EPYC), summing to 1.7 min.", "r²SCAN+rVV10 single point, 16 runs: from 20 s (28 atoms, 9 k-points, cell with vacuum) to 6.7 min (84 atoms, 30 k-points, cell with vacuum) on 16 vCPUs, summing to 23 min.", "r²SCAN+rVV10 relaxation in a fixed cell, 5 runs (cell with vacuum, 6 steps): from 28 s (28 atoms, 6 k-points) to 2.4 min (56 atoms, 24 k-points) on 16 vCPUs (AMD EPYC), summing to 5.0 min.", "r²SCAN+rVV10 single point with band energies (42 atoms, 9 k-points, bands at 17 k-points, cell with vacuum): 81 s on 16 vCPUs (AMD EPYC).", "r²SCAN+rVV10 single point with band energies, 2 runs (7 atoms, bands at 1 k-point): 8 s (75 k-points) and 9 s (72 k-points) on 4 vCPUs (AMD EPYC).", "HSE06 single point (7 atoms, 72 k-points): 12 s on 16 vCPUs (AMD EPYC).", "HSE06 single point, 2 runs (cell with vacuum): 45 s (28 atoms, 4 k-points) and 3.4 min (35 atoms, 10 k-points) on 16 vCPUs (AMD EPYC).", "Together these used 11 vCPU-hours.", "These runs were for 6 cuts of its faces together."]}}